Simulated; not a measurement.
{"formula": "HgZnS2", "space_group": "P-4m2", "property": "point defect", "of": {"defect": "interstitial H"}, "method": {"name": "DD-RSH-CAM supercell at one k-point, with the atoms held where r²SCAN left them after a search in PBEsol, and corrected for its size", "program": "VASP 6.6.1, with our DFT code for the band gap and the permittivities, and pydefect 0.10.1 for the correction", "known_error": "Hydrogen's levels were 0.13 eV from measured ones on average in eight semiconductors."}, "notes": ["Charges from +1 to −1 were calculated, in a supercell of 48 atoms whose images lie 10.6 Å apart. There, at one mean-value k-point, away from Γ, VASP relaxed ten defect structures with PBEsol, and then, with r²SCAN, the best at each charge that the defect held. A relaxation stops, often at its first step in the second functional, once it is predicted to gain under 4 meV more in the first or 8 meV in the second, and that gain is counted. One that runs out of steps may have up to 50 meV left. The size correction (after Kumagai and Oba) uses a static permittivity of 11.9 to 17.4 by axis.", "Only its likeliest places were calculated, so a lower one may have been missed. Only the nearest neighbours are listed, so longer bonds may be left out.", "A shallow level's depth isn't the hybrid's own, since the model takes its mass and permittivity from the study in r²SCAN."], "caution": "The crystal's structure or ground state is in some doubt; see the notes after the results.", "structure": {"cell": {"a": 3.963, "c": 5.744}, "sites": [["Hg", "1a", 0, 0, 0], ["Zn", "1c", 0.5, 0.5, 0.5], ["S", "2g", 0, 0.5, 0.28]], "relaxed_in": "r²SCAN", "starting_structure": "a calculated one from the Open Quantum Materials Database"}, "values": {"host_band_gap_eV": 1.91, "stable_charges": [1, 0], "transition_levels": [{"charges": "+1/0", "above_valence_band_eV": 1.91, "below_conduction_band_eV": 0.0, "kind": "shallow donor"}]}, "ground_state": {"method": "r²SCAN", "program": "our DFT code", "energy_above_hull_meV_per_atom": 34, "magnetic_order": "none"}, "notes_on_the_results": {"notes": ["VASP then ran DD-RSH-CAM on three of the defect's structures and on the perfect cell, with the atoms held. Those are the states that were stable in r²SCAN or might become so, and the hybrid hasn't tested any other charge. The valence-band top is the perfect cell's highest level, moved by r²SCAN's step from its k-point to the true top, and the gap of 1.9 eV is DD-RSH-CAM's by our DFT code. These values leave out spin–orbit coupling, which narrows the ground state's gap by 0.02 eV. DD-RSH-CAM's share of exact exchange falls from 100% at short range to 14% at long range, which is the inverse of the crystal's electronic permittivity, and is half way between at 0.4 Å.", "As the Fermi level rises through the gap, the defect's charge goes from +1 to 0. (+1/0) is shallow: no deeper state of its electron was found, and a hydrogen-like model with a calculated band mass of 0.13 free-electron masses binds it by under 0.01 eV. No negative state was found to be stable in the gap (though the crossing (+1/−1) lies only 0.46 eV inside the conduction band).", "Counting from the valence-band top, the study from r²SCAN's energies, in HSE06's gap of 1.5 eV, has (+1/0) shallow, under 0.01 eV from the conduction-band bottom by a hydrogen-like model.", "At a charge of +1, it has 1 S at 1.35 Å.", "In DD-RSH-CAM some of the charge is in a band at a charge of 0, so that state is left out.", "These further numbers aren't settled. A state at a charge of 0 isn't counted, since some of the charge is in a band. If it is counted, then by DD-RSH-CAM's own states, at +1, 0 and −1, (+1/0) lies 0.93 eV inside the conduction band. The energy of so spread an electron depends on the cell. At its one k-point, the perfect crystal's lowest empty level lies 1.20 eV above the conduction-band bottom, and the electron gains up to 0.25 eV by exchange with itself.", "The remaining notes are on the crystal's structure and ground state.", "Learned potentials relaxed some other structures of this formula and put them higher, and DFT didn't calculate them, so one may still be lower.", "Without spin–orbit coupling, a narrow gap in r²SCAN of a compound of Sb, Te, Hg or Tl can be too wide as well as too narrow."]}, "run_times": {"this_property": ["Our DFT code, r²SCAN DFPT permittivity and Born charges with their ground state (4 atoms, 256 k-points, 864-point k-mesh for the density and further k-points of its own for the field's response): 61 s on 4 vCPUs (AMD EPYC).", "Our DFT code, RPA@r²SCAN dielectric matrix at one q-point with its ground state (4 atoms, 4 k-points, 810 empty bands, 150 eV screening cutoff): 9 s on 4 vCPUs (AMD EPYC).", "Our DFT code, DD-RSH-CAM single point (4 atoms, 245 k-points): 29 s on 16 vCPUs (AMD EPYC).", "Our DFT code, DD-RSH-CAM's screened stand-in single point with band energies (4 atoms, 245 k-points, bands at 2 k-points): 43 s on 16 vCPUs (AMD EPYC).", "Our DFT code, r²SCAN single point (4 atoms, 96 k-points): 6 s on 4 vCPUs (AMD EPYC).", "Our DFT code, HSE06 single point with band energies (4 atoms, 245 k-points, bands at 2 k-points): 23 s on 16 vCPUs (AMD EPYC).", "Our DFT code, r²SCAN single point with band energies (4 atoms, 216 k-points, bands at 4 k-points): 6 s on 4 vCPUs (AMD EPYC).", "Our DFT code, r²SCAN DFPT Γ-point phonons, permittivity and Born charges with their ground state (4 atoms, 256 k-points, 864-point k-mesh for the density and further k-points of its own for the field's response): 69 s on 4 vCPUs (AMD EPYC).", "pydefect, finite-size charge corrections, 15 runs: 2 to 3 s each on 4 vCPUs, summing to 34 s.", "Its runs, timed or not, include those on the perfect crystal, and the semilocal search for the defect's structures."]}}